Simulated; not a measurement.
{"formula": "CsAgCl3", "space_group": "I4/mmm", "property": "Seebeck coefficient against doping and temperature", "of": {"carriers": "holes"}, "method": {"name": "Boltzmann equation at a constant relaxation time, on r²SCAN's bands with spin–orbit coupling and without rVV10", "program": "The DFT code and BoltzTraP2 26.3.1", "known_error": "In our tests on six undoped semimetals at 300 K, it had the wrong sign in four, and missed the measured coefficients by 9 to 177 μV/K. In later tests with the DFT code on ScAs and WSi₂, whose bands overlap by over 1 eV, it had the right signs, and missed their small coefficients by up to 7 μV/K. Our only test on a doped crystal whose bands overlap by over 0.1 eV in r²SCAN was Cu₃SbSe₄, which is really a semiconductor, and there it missed measured coefficients by up to 340 μV/K."}, "notes": ["Each mass is that of one parabolic band with as many holes and the same conductivity or Seebeck coefficient. Those are of the holes alone, and count the undoped crystal's own among them.", "The values without an axis are for grains of all orientations side by side.", "While one sign of carrier conducts, the coefficient depends on how the relaxation time changes with energy, and not on its length. The second set of values has scattering in proportion to the density of states, which in doped crystals missed measurements by more, nearly always falling short, and sometimes had the wrong sign. Among undoped semimetals it had the measured sign in CoSi, NbP, NbAs, TaAs and ScAs, but on r²SCAN's bands not in Fe₂VAl.", "Doping only moves the Fermi level in the static crystal's bands, which is crude at 10²¹ per cm³. Phonon drag and polarons are left out, and whether the crystal can be so doped or so heated isn't calculated."], "caution": "Some of these results are doubtful; see the notes after them.", "values": {"net_doping_per_cm3": [1e+18, 1e+19, 1e+20, 1e+21], "seebeck_coefficient_microvolt_per_K": {"300 K": [-9, -8, -8, 3], "600 K": [-15, -15, -15, 9], "900 K": [-14, -14, -13, 12]}, "seebeck_coefficient_with_scattering_by_density_of_states_microvolt_per_K": {"300 K": [18, 18, 18, 3], "600 K": [30, 30, 29, 1], "900 K": [32, 32, 30, 3]}, "seebeck_coefficient_by_axis_microvolt_per_K": {"a": {"300 K": [-11, -11, -11, 1], "600 K": [-20, -20, -20, 8], "900 K": [-19, -19, -18, 12]}, "c": {"300 K": [2, 2, 3, 7], "600 K": [2, 2, 4, 13], "900 K": [3, 4, 5, 15]}}, "conductivity_over_relaxation_time_1e18_per_ohm_m_s": {"300 K": [96, 96, 94, 82], "600 K": [96, 96, 95, 87], "900 K": [97, 97, 96, 93]}, "conductivity_over_relaxation_time_by_axis_1e18_per_ohm_m_s": {"a": {"300 K": [110, 110, 110, 89], "600 K": [110, 110, 110, 96], "900 K": [110, 110, 110, 110]}, "c": {"300 K": [59, 59, 59, 68], "600 K": [61, 61, 61, 69], "900 K": [63, 63, 63, 69]}}, "undoped_seebeck_coefficient_microvolt_per_K": {"300 K": -9, "600 K": -15, "900 K": -14}, "undoped_seebeck_coefficient_with_scattering_by_density_of_states_microvolt_per_K": {"300 K": 18, "600 K": 30, "900 K": 32}, "undoped_seebeck_coefficient_by_axis_microvolt_per_K": {"a": {"300 K": -11, "600 K": -20, "900 K": -19}, "c": {"300 K": 2, "600 K": 2, "900 K": 3}}, "undoped_conductivity_over_relaxation_time_1e18_per_ohm_m_s": {"300 K": 96, "600 K": 96, "900 K": 97}, "undoped_conductivity_over_relaxation_time_by_axis_1e18_per_ohm_m_s": {"a": {"300 K": 110, "600 K": 110, "900 K": 110}, "c": {"300 K": 59, "600 K": 61, "900 K": 63}}, "undoped_carriers_of_each_sign_per_cm3": {"300 K": 6.5e+20, "600 K": 6.8e+20, "900 K": 7.4e+20}, "fermi_level_below_the_valence_band_top_eV": {"300 K": [0.55, 0.55, 0.57, 0.75], "600 K": [0.56, 0.57, 0.58, 0.75], "900 K": [0.58, 0.58, 0.59, 0.75]}, "conductivity_mass_in_electron_masses": {"300 K": [0.4, 0.4, 0.41, 0.44], "600 K": [0.41, 0.41, 0.41, 0.44], "900 K": [0.42, 0.42, 0.42, 0.45]}, "seebeck_mass_in_electron_masses": {"300 K": [0.42, 0.42, 0.42, 0.61], "600 K": [0.44, 0.44, 0.45, 0.68], "900 K": [0.49, 0.49, 0.5, 0.67]}, "highest_power_factor_over_relaxation_time_1e10_W_per_m_K2_s": {"300 K": 0.064, "600 K": 0.73, "900 K": 1.4}, "doping_at_that_power_factor_per_cm3": {"300 K": 1e+21, "600 K": 1e+21, "900 K": 1e+21}, "seebeck_coefficient_at_that_power_factor_microvolt_per_K": {"300 K": 3, "600 K": 9, "900 K": 12}, "overlap_of_these_bands_eV": 0.88}, "structure": {"cell": {"a": 7.201, "c": 10.354}, "sites": [["Cs", "4d", 0, 0.5, 0.25], ["Ag", "2a", 0, 0, 0], ["Ag", "2b", 0, 0, 0.5], ["Cl", "4e", 0, 0, 0.2354], ["Cl", "8h", 0.2575, 0.2575, 0]], "relaxed_in": "r²SCAN+rVV10", "starting_structure": "a measured one from the Crystallography Open Database"}, "ground_state": {"method": "r²SCAN+rVV10", "program": "dft", "energy_above_hull_meV_per_atom": 0, "magnetic_order": "none"}, "notes_on_the_results": {"notes": ["The undoped crystal's own electrons and holes change the coefficient by 10 μV/K or more up to 10²¹ per cm³ at 300 K, up to 10²¹ at 600 K and up to 10²¹ at 900 K, and the second set's often at heavier doping and lower temperature too. Those values, of which some even have their sign reversed, hang on the overlap, and on giving electrons and holes the same relaxation time. r²SCAN can close a real gap. HSE06 gives these bands no gap.", "The bands have an overlap of 0.88 eV, against an overlap of 0.88 eV without spin–orbit coupling. A narrow gap or an overlap can change much with the method, and these results with it.", "Within 0.3 eV of their top, the valence bands have maxima at Γ (one valley).", "BoltzTraP2 interpolated the bands from 611 k-points that symmetry leaves distinct, and misses further points in and around the overlap by about 2 meV.", "If the real crystal has a gap, even HSE06 may leave it too narrow or closed, since the structure was relaxed without one, which can move the bonds that set it.", "The undoped values hang on the overlap, and the coefficient above all on the assumption that electrons and holes have the same relaxation time. At 300, 600 and 900 K the two sets disagree even in its sign, so the bands alone don't settle it.", "The highest power factor is sought among the dopings of 10¹⁷ to 10²¹ per cm³ that give the coefficient the carriers' own sign, and leave the Fermi level within 0.5 eV of the overlap. At 300, 600 and 900 K it is still rising at one of those limits. At 300, 600 and 900 K its coefficient is under 100 μV/K in size, so the carriers' own conduction of heat would leave a poor thermoelectric.", "The remaining notes are on the crystal's structure and ground state.", "Only estimates put some other structures of this formula higher, so one may still be lower. They rest on stored DFT results in the DFT code's r²SCAN, shifted by a fit to the scale of the DFT code's r²SCAN+rVV10. Only the shift depends on structures that a learned potential relaxed.", "By the formula's charges, there are holes on its Ag or its anions, which r²SCAN+rVV10 may spread too far. So the real crystal may have moments or a gap, as most other salts with such holes do in our calculations."]}, "run_times": {"this_property": ["r²SCAN single point, 2 runs (10 atoms): 8 s (75 k-points) and 22 s (7×7×7 k-mesh) on 4 vCPUs (AMD EPYC).", "r²SCAN single point with band energies (10 atoms, 200 k-points, bands at 94 k-points): 9 s on 16 vCPUs (AMD EPYC).", "r²SCAN+SOC single point with band energies, 4 runs (10 atoms, 200 k-points): from 13 s (bands at 18 k-points) to 50 s (bands at 258 k-points) on 16 vCPUs (AMD EPYC), summing to 2.2 min.", "BoltzTraP2, band interpolation and Boltzmann transport (10 atoms, 7 bands, 611 irreducible k-points): 9 s on 4 vCPUs (AMD EPYC).", "BoltzTraP2, band interpolation and search for valleys (10 atoms, 7 bands, 611 irreducible k-points): 7 s on 4 vCPUs (AMD EPYC).", "Together these used 40 vCPU-minutes."]}}